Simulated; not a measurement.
{"formula": "Sr5SeS4", "space_group": "C2/m", "property": "spin–orbit splittings at the band edges", "method": {"name": "r²SCAN with spin–orbit coupling", "program": "dft", "known_error": "In our tests on 11 semiconductors with no atom heavier than tellurium, r²SCAN's split-off energies were typically 5% under the measured ones (in Carrier and Wei, arXiv:cond-mat/0403409), while its gaps are usually too narrow, and its spin splittings have had only one test against measurement (Sakano et al., arXiv:1205.3005)."}, "notes": ["The bands, and so the gap, were made self-consistent with spin–orbit coupling, with no atom moved.", "The crystal has an inversion, which with time reversal keeps every level twofold, so no band's spins are split.", "Coordinates of k are in the reciprocal axes of the conventional cell.", "The remaining notes are on the crystal's structure and ground state.", "The gap in r²SCAN+rVV10 is typically 20 to 30% too narrow, by our tests."], "values": {"r²SCAN_gap_without_the_coupling_eV": 2.78, "r²SCAN_gap_with_the_coupling_eV": 2.72, "valence_top_at": "Γ", "conduction_bottom_at": "zone-boundary point k = (0.5, 0.5, 0)", "valence_split_off_energy_eV": 0.19, "valence_spin_splitting_meV": 0, "valence_spin_splitting_coefficient_α_eV_Å": 0, "conduction_spin_splitting_meV": 0, "conduction_spin_splitting_coefficient_α_eV_Å": 0}, "structure": {"cell": {"a": 14.216, "b": 4.285, "c": 10.502, "beta": 119.5}, "sites": [["Sr", "2a", 0, 0, 0], ["Sr", "4i", 0.2019, 0, 0.8045], ["Sr", "4i", 0.3969, 0, 0.6034], ["Se", "2c", 0, 0, 0.5], ["S", "4i", 0.2007, 0, 0.2981], ["S", "4i", 0.4008, 0, 0.0996]], "relaxed_in": "r²SCAN+rVV10", "starting_structure": "a calculated one from the Alexandria database"}, "ground_state": {"method": "r²SCAN+rVV10", "program": "dft", "energy_above_hull_meV_per_atom": 5, "magnetic_order": "none"}, "notes_on_the_results": {"notes": ["Without the coupling, the valence edge at Γ has three levels within 54 meV. With it, the second pair of levels there lies 45 meV lower than the first, and the third 219 meV lower. That fits one threefold level which the crystal field has split, with a split-off energy of 192 meV, though the levels' orbitals weren't examined.", "Without the coupling, the conduction edge isn't a threefold level that lies clear of the other bands, so it gets no split-off energy."]}, "run_times": {"this_property": ["r²SCAN single point, 2 runs (10 atoms): 6 s (36 k-points) and 16 s (144 k-points) on 4 vCPUs (AMD EPYC).", "r²SCAN single point with band energies (10 atoms, 36 k-points, bands at 86 k-points): 8 s on 16 vCPUs (AMD EPYC).", "r²SCAN single point with band energies (10 atoms, 36 k-points, bands at 33 k-points): 13 s on 4 vCPUs (AMD EPYC).", "r²SCAN+SOC single point with band energies (10 atoms, 36 k-points, with a search for the band edges over many further k-points): 18 s on 16 vCPUs (AMD EPYC).", "Together these used 9.3 vCPU-minutes."]}}